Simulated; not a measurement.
{"formula": "Pb2O(CO3)", "space_group": "P2_12_12_1", "property": "pair of antisites", "of": {"defect": "C and O on each other's sites", "ends_as": "another defect, in which an exchanged atom lies far from the site that it was given", "charge": 0}, "method": {"name": "r²SCAN supercell, relaxed in a fixed cell", "program": "dft", "known_error": "It wasn't checked against measurement; in our tests larger cells changed it by up to 0.52 eV, and may change it by more where the two atoms aren't neighbours or leave their sites."}, "notes": ["Two nearby atoms of unlike elements, from among C and O, were exchanged in a supercell of 84 atoms that repeats every 10.6 Å, and all atoms were relaxed in the fixed cell.", "Only the neutral defect was calculated, though in a crystal with a gap a charged one may cost less.", "An element's sites are numbered in the order in which the structure lists them.", "The values leave out spin–orbit coupling.", "The remaining notes are on the crystal's structure and ground state.", "The gap in r²SCAN is typically 20 to 30% too narrow, by our tests.", "With spin–orbit coupling a gap in r²SCAN is usually too narrow, so it needn't be nearer the real one than the gap without."], "caution": "Some of these results are doubtful; see the notes after them.", "structure": {"cell": {"a": 5.154, "b": 9.412, "c": 9.29}, "sites": [["Pb", "4a", 0.0116, 0.0479, 0.0745], ["Pb", "4a", 0.0454, 0.2393, 0.6536], ["C", "4a", 0.0093, 0.5037, 0.1069], ["O", "4a", 0.0159, 0.4933, 0.9676], ["O", "4a", 0.0429, 0.8172, 0.0683], ["O", "4a", 0.2072, 0.9997, 0.3264], ["O", "4a", 0.2237, 0.517, 0.1768]], "relaxed_in": "r²SCAN", "starting_structure": "a measured one from the Crystallography Open Database"}, "values": {"energy_to_exchange_two_nearby_atoms_eV": 2.1}, "ground_state": {"method": "r²SCAN", "program": "dft", "energy_above_hull_meV_per_atom": 0, "magnetic_order": "none"}, "notes_on_the_results": {"notes": ["The cheapest pair that stays exchanged is C–O2 (2.98 Å), whose exchange takes 2.10 eV.", "The exchanged O ends 1.8 Å and the exchanged C ends 1.5 Å from the site that it was given, so the energy is that of what the swap turns into, and not of a plain pair of antisites. The distances that shorten by 0.4 Å or more, to under 3.6 Å, are 2 C–O from 3.17 to 1.28 Å, 1 C–O from 3.40 to 1.31 Å, 1 O–Pb from 3.11 to 2.19 Å, 1 O–Pb from 2.99 to 2.23 Å, 1 O–Pb from 5.36 to 2.35 Å, 1 O–Pb from 3.77 to 2.39 Å and 26 more, which may include new bonds. In all, 3 Pb, 4 O and 1 C move by 0.7 to 3.1 Å.", "The crystal's gap in r²SCAN is 3.88 eV, and the swap leaves no level deep in it, and no free electrons or holes. Its empty levels lie down to about 0.2 eV under the conduction band, and its filled levels lie up to about 0.2 eV above the valence band.", "One O lies 7.9 Å away, about as far as the supercell reaches, yet its bond to one Pb, which is 6.0 Å from the defect, goes from 2.33 to 2.43 Å. So the distortion may be that of the defect and its copies together, and a lone one's may differ. A learned potential (PET-OMat) gave DFT its first guesses. It also pushed the atoms around this pair to look for other minima, and the lowest that it reached in that way led DFT to the form that counts. Also relaxed: C–O2 (2.98 Å) from its first guess, 4.83 eV higher; C–O3 (4.09 Å) from its first guess, 7.82 eV higher; C–O4 (4.23 Å) from its first guess, 7.94 eV higher; C–O4 (4.23 Å) from a pushed guess, 8.24 eV higher; C–O3 (4.09 Å) from a pushed guess, 8.33 eV higher; C–O2 (3.36 Å), 8.91 eV higher. C–O1 (1.30 Å), C–O4 (1.29 Å) and C–O3 (1.28 Å) don't count, since on relaxing one of the two atoms goes back to its own site. Further pairs were relaxed only with that potential, which puts C–O1 (4.31 Å), C–O1 (4.15 Å), C–O4 (4.10 Å) and C–O3 (4.32 Å) higher, though it can misrank them."]}, "run_times": {"this_property": ["The learned potential PET-OMat, relaxations of a supercell with an antisite pair, 2 runs (84 atoms): 4.5 min (6 defect positions) and 5.8 min (5 defect positions) on 16 vCPUs (AMD EPYC).", "r²SCAN relaxation in a fixed cell, 12 runs (84 atoms, 8 k-points): from 28 s (7 steps) to 5.0 min (39 steps) on 16 vCPUs, summing to 33 min.", "r²SCAN single point, 23 runs (84 atoms): from 21 s (12 k-points) to 2.2 min (8 k-points, spin-polarised) on 16 vCPUs, summing to 26 min.", "r²SCAN single point, 2 runs (28 atoms): 46 s (24 k-points) and 62 s (36 k-points) on 4 vCPUs (Intel Xeon).", "Together these used 19 vCPU-hours.", "Its runs, timed or not, include those on the perfect crystal."]}}